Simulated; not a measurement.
{"formula": "Y2Ag3SnS6", "space_group": "C2/m", "property": "Bader charges", "method": {"name": "r²SCAN, with Bader's analysis of the density", "program": "our DFT code", "known_error": "In our tests on over 100 crystals, our DFT code's and VASP's mean charges of an element differed by 0.01 e in the median, and by about 0.3 e at most, in perchlorates, where our DFT code's match a calculation with all the electrons."}, "notes": ["Sites are numbered by element in the order of the structure's list, and are given only where an element's atoms differ by 0.05 e or more.", "A Bader charge is not an oxidation state: in a salt it's usually smaller, and in an alloy it also counts how the atoms share the space.", "Our own script averages the atoms' charges, and gives any maximum of the density on a bond between two like atoms of a non-metal or metalloid to those atoms.", "Electrons between the atoms, as in an electride, count as an atom's unless the density has a maximum there.", "The values leave out spin–orbit coupling."], "structure": {"cell": {"a": 17.397, "b": 3.932, "c": 7.583, "beta": 100.49}, "sites": [["Ag", "2a", 0, 0, 0], ["Ag", "4i", 0.3237, 0, 0.6627], ["Y", "4i", 0.3349, 0, 0.1642], ["Sn", "2c", 0, 0, 0.5], ["S", "4i", 0.1596, 0, 0.5813], ["S", "4i", 0.1736, 0, 0.0879], ["S", "4i", 0.4973, 0, 0.2442]], "relaxed_in": "r²SCAN", "starting_structure": "a calculated one from the Alexandria database"}, "values": {"mean_charges_e": {"Ag": 0.5, "Y": 2.02, "Sn": 1.3, "S": -1.14}, "charges_of_unlike_sites_e": {"S1": -1.15, "S2": -1.26, "S3": -1.02}, "mean_basin_volumes_Å3": {"Ag": 18.9, "Y": 14.3, "Sn": 18.4, "S": 25.2}}, "ground_state": {"method": "r²SCAN", "program": "our DFT code", "energy_above_hull_meV_per_atom": 53, "magnetic_order": "none"}, "notes_on_the_results": {"notes": ["The remaining notes are on the crystal's structure and ground state.", "The ground state's Fermi level lies about 0.9 eV below a gap of about 0.9 eV, with 1 hole between them for every 12 atoms."]}, "run_times": {"this_property": ["Our DFT code, r²SCAN single point with Bader charges (12 atoms, 392 k-points): 18 s on 16 vCPUs (AMD EPYC)."]}}